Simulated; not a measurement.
{"formula": "SrRuO3", "space_group": "R-3c", "property": "Mössbauer parameters", "of": {"nucleus": "99Ru"}, "method": {"name": "r²SCAN", "program": "dft", "known_error": "In our tests its isomer shifts missed 11 measured ones by 0.06 mm/s on average, of a range of 1.9."}, "notes": ["The parameters are for atoms at rest. Velocities are for the γ ray of 89.4 keV. The coupling is eQVzz, for the excited level's tabulated quadrupole moment Q of +231 mb (Stone, IAEA, INDC(NDS)-0833, 2021).", "The hyperfine field rests on the calculated magnetic order, leaves out its orbital and dipolar parts, which can be as large, and isn't given as a value. In our tests on two oxides, with parallel spins, it was 0.9 and 2.9 times the measured one.", "The isomer shift is against Ru metal, from the density at the nucleus by a straight line that is fitted to the measured shifts of 11 sites. Four of those are complex ions, which we calculated in salts of our own choice. We haven't compared this nucleus's calculated couplings with measured ones.", "The gradients are those of the magnetic state, whose order, uneven filling of the orbitals or slight distortion can give a site a gradient or an asymmetry that the structure's symmetry forbids.", "The gradient at Ru depends on how its open d shell is filled, which spin–orbit coupling, left out here, can change. In our tests on four salts of Fe with nearly degenerate d orbitals, the splittings were mostly 1.6 to 3 times too large.", "The remaining notes are on the crystal's structure and ground state.", "Without a U, r²SCAN can turn an insulating oxide or halide with moments into a metal.", "r²SCAN can give a metal moments that are too large, or that the real one lacks, and can choose the wrong order."], "caution": "Some of these results are doubtful; see the notes after them.", "structure": {"cell": {"a": 5.598, "c": 13.414}, "sites": [["Sr", "6a", 0, 0, 0.25], ["Ru", "6b", 0, 0, 0], ["O", "18e", 0.4471, 0, 0.25]], "relaxed_in": "r²SCAN", "starting_structure": "a calculated one from the Open Quantum Materials Database"}, "values": {"sites": {"Ru": {"isomer_shift_mm_per_s": -0.33, "quadrupole_coupling_mm_per_s": -0.07, "Vzz_1e21_V_per_m2": -0.88, "asymmetry": 0.0, "Vzz_axis": "along c", "contact_hyperfine_field_T": null}}}, "ground_state": {"method": "r²SCAN", "program": "dft", "energy_above_hull_meV_per_atom": 0, "magnetic_order": "ferromagnetic"}, "notes_on_the_results": {"notes": ["At Ru, a coarser mesh of k-points changes the quadrupole coupling by 0.01 mm/s.", "At Ru the calculation gives a contact hyperfine field of −32.1 T, counted as positive along the crystal's net spin moment.", "By Löwdin's projections, Ru's d orbitals hold 6.25 electrons, and dxy + dx²−y² − (dxz + dyz)/2 − dz² is −0.07, with z along the axis of Vzz. These counts move charge from anions to cations, so they compare only between sites with like neighbours, and to about 0.03 electron. A positive imbalance makes Vzz more positive, but uneven p orbitals, which aren't counted, often outweigh it.", "The remaining notes are on the crystal's structure and ground state.", "The crystal's relaxation began in space group C2/c with 10 atoms in the primitive cell, and ended within 0.03 Å of the higher symmetry of space group R-3c.", "The ground state leaves out spin–orbit coupling, which is strong on Ru, and can change or remove the moments, and with them the order and any gap."]}, "run_times": {"this_property": ["r²SCAN single point with electric field gradients, 2 runs (10 atoms, spin-polarised): 39 s (1,536 k-points) and 56 s (15×15×15 k-mesh) on 16 vCPUs (AMD EPYC).", "r²SCAN single point (10 atoms, 9×9×9 k-mesh, spin-polarised): 28 s on 16 vCPUs (AMD EPYC).", "Together these used 33 vCPU-minutes."]}}